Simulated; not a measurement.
{"formula": "La2Ag2O2TeSe", "space_group": "P4mm", "property": "point defect", "of": {"defect": "N on O's site"}, "method": {"name": "r²SCAN supercell at one k-point, searched from several starting structures in PBEsol, relaxed in VASP, given its energies by single points in our DFT code, corrected for its size, and set against HSE06's band edges", "program": "VASP 6.6.1 for the supercells' structures, with our DFT code for their energies, our DFT code for the band edges and the permittivity, and pydefect 0.10.1 for the correction", "known_error": "Twenty-four acceptors' levels were 0.26 eV from measured ones on average, and mostly too deep; formation energies were 0.5 eV off for Schottky and Frenkel pairs, nearly all in halides, and a like calculation of neutral oxygen vacancies was 0.8 eV off. All those tests but the oxygen vacancies' had VASP's energies for the supercells, and not our DFT code's. The cells weren't relaxed again in our DFT code, which would usually change the energies only slightly."}, "notes": ["Charges from +1 to −1 were calculated, in a supercell of 64 atoms whose images lie 11.8 Å apart. There, at one mean-value k-point, away from Γ, VASP relaxed ten defect structures with PBEsol, and then, with r²SCAN, the best at each charge that the defect held. A relaxation stops, often at its first step in the second functional, once it is predicted to gain under 4 meV more in the first or 8 meV in the second, and that gain is counted. One that runs out of steps may have up to 50 meV left. The size correction (after Kumagai and Oba) uses a static permittivity of 17 to 23 by axis.", "N₂ and O₂ are taken as no richer than at 1000 K and 1 bar, and all else is at 0 K.", "Only the nearest neighbours are listed, so longer bonds may be left out.", "The remaining notes are on the crystal's structure and ground state.", "r²SCAN puts Cu's and Ag's filled d levels too high, so such a compound's gap is typically 0.6 to 1.1 eV too narrow, and can close.", "With spin–orbit coupling a gap in r²SCAN is usually too narrow, so it needn't be nearer the real one than the gap without."], "caution": "Some of these results are doubtful; see the notes after them.", "values": {"host_band_gap_eV": 2.05, "stable_charges": [0, -1], "transition_levels": [{"charges": "0/-1", "above_valence_band_eV": 0.03, "below_conduction_band_eV": 2.02, "kind": "shallow acceptor"}], "formation_energy_with_fermi_level_at_valence_band_top_eV": {"0": 2.87, "-1": 2.9}, "formation_energy_with_fermi_level_in_mid_gap_eV": 1.87, "growth_for_these_energies": {"favours_the_defect": "most", "chemical_potentials_from_elements_at_0_K_eV": {"N": -1.03, "O": -3.39}, "in_equilibrium_with": ["elemental Ag", "N₂ gas at 1000 K and 1 bar", "solid LaAgOSe from OQMD", "solid La₂OSe₂ from the Materials Project"]}}, "structure": {"cell": {"a": 4.183, "c": 9.701}, "sites": [["Ag", "2c", 0.5, 0, 0], ["La", "1a", 0, 0, 0.3555], ["La", "1b", 0.5, 0.5, 0.5995], ["O", "2c", 0.5, 0, 0.4788], ["Te", "1a", 0, 0, 0.7943], ["Se", "1b", 0.5, 0.5, 0.1888]], "relaxed_in": "r²SCAN", "starting_structure": "a calculated one from the Open Quantum Materials Database"}, "ground_state": {"method": "r²SCAN", "program": "our DFT code", "energy_above_hull_meV_per_atom": 3, "magnetic_order": "none"}, "notes_on_the_results": {"notes": ["Aligned by the mean electrostatic potential, HSE06's valence-band top lies 0.32 eV below r²SCAN's, and its conduction-band bottom 0.10 eV above r²SCAN's, whose gap is 1.62 eV with the supercell's settings. These values leave out spin–orbit coupling, which narrows the ground state's gap by 0.19 eV. Unless it is said below, a deep level stays put while those edges move, so its depth changes by that edge's shift.", "The formation energies and levels are from single points in our DFT code with r²SCAN, at the same k-point, on the structures that VASP relaxed: the perfect cell's and the defect's at charges of +1 and −1. The elements' energies are our DFT code's too, as the chemical potentials are. The structures, the spins, the orbitals that decide which states count and the band masses are VASP's. So are r²SCAN's own gap and band edges above.", "The level (0/−1) is shallow: no deeper state of its hole was found by a search that began in PBEsol, and a hydrogen-like model with a calculated band mass of 0.77 free-electron masses binds it by roughly 0.025 eV.", "At a charge of −1, it has 4 La at 2.35 Å, where O had 4 La at 2.40 Å.", "These energies put the crystal 3 meV per atom above its competing phases of other formulas, which is within the functional's error, so it is taken as level with them, which narrows the chemical potentials' range or fixes them.", "With the Fermi level at the valence-band top, the formation energy is 4.35 eV at a charge of +1. By these runs that charge is never stable, and in a larger cell the defect may not keep it."]}, "run_times": {"this_property": ["Our DFT code, r²SCAN single point (8 atoms, 64 k-points): 11 s on 4 vCPUs (AMD EPYC).", "Our DFT code, HSE06 single point with band energies (8 atoms, 64 k-points, bands at 1 k-point): 46 s on 16 vCPUs (AMD EPYC).", "Our DFT code, r²SCAN single point with band energies (8 atoms, 147 k-points, bands at 4 k-points): 12 s on 4 vCPUs (AMD EPYC).", "Our DFT code, r²SCAN DFPT Γ-point phonons, permittivity and Born charges with their ground state (8 atoms, 100 k-points, further k-points of its own for the field's response): 39 s on 16 vCPUs (AMD EPYC).", "pydefect, finite-size charge corrections, 9 runs: 2 to 3 s each on 4 vCPUs (AMD EPYC), summing to 20 s.", "Our DFT code, r²SCAN single point, 3 runs (64 atoms, 1 k-point): from 35 s (charged cell) to 44 s on 4 vCPUs (Intel Xeon), summing to 2.0 min.", "Its runs, timed or not, include those on the perfect crystal, and any on an element, but not those behind its hull of competing phases."]}}